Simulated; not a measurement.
{"formula": "Tl2Hg3Se4", "space_group": "C2/c", "property": "relaxed structure and ground state", "method": {"name": "r²SCAN", "program": "ABINIT 10.8.3", "in_general": "The crystal is relaxed with density functional theory in ABINIT, a plane-wave PAW code, using r²SCAN, a meta-GGA functional, with spin. DFT starts from a learned potential's guess (PET-MAD or PET-OMat) where that lies near the starting structure, and from the starting structure too where the guess goes far. A few collinear magnetic orders are tried wherever a moment survives, and the relaxation keeps the starting symmetry unless such an order lowers it. All this is at 0 K, for perfectly ordered crystals, without zero-point energy, spin–orbit coupling, a Hubbard U or long-range dispersion forces. ABINIT's PAW files are the JTH set, which was made with PBE.", "caveats": ["Spin–orbit coupling, which is left out, may narrow this gap. In our tests on 202 insulators with thallium, pooled over methods from PBE and r²SCAN to hybrids and G₀W₀, it took 0.15 eV off the gap in the median, and up to 1.0."]}, "structure": {"cell": {"a": 12.271, "b": 6.979, "c": 13.636, "beta": 115.59}, "sites": [["Tl", "8f", 0.1742, 0.0851, 0.0528], ["Hg", "4e", 0, 0.1304, 0.25], ["Hg", "8f", 0.0558, 0.3832, 0.6518], ["Se", "8f", 0.0933, 0.353, 0.4293], ["Se", "8f", 0.1799, 0.106, 0.7572]], "relaxed_in": "r²SCAN", "starting_structure": "a measured one from the Crystallography Open Database", "before_relaxation": {"space_group": "C2/c", "cell": {"a": 11.977, "b": 6.926, "c": 13.203, "beta": 116.36}, "sites": [["Tl", "8f", 0.1648, 0.0865, 0.0456], ["Hg", "4e", 0, 0.1338, 0.25], ["Hg", "8f", 0.0625, 0.3835, 0.6529], ["Se", "8f", 0.0972, 0.3621, 0.4309], ["Se", "8f", 0.1828, 0.1018, 0.7631]]}}, "values": {"volume_Å3_per_atom": 29.26, "density_g_per_cm3": 8.36, "formation_energy_eV_per_atom": -0.34, "band_gap_eV": 1.43, "least_direct_gap_eV": 1.55, "magnetic_order": "none"}, "measured": ["Measured at an unlisted temperature: a = 11.977 Å, b = 6.926 Å, c = 13.203 Å and β = 116.36° (Johnsen et al., Chemistry of Materials, 2011; COD 4000818). The relaxed volume is 7.3% larger. In the measured cell, the relaxed fractional coordinates put every atom within 0.12 Å of its measured place."], "notes_on_the_results": {"notes": ["Relaxed Tl₂Hg₃Se₄: space group C2/c, 18 atoms in the primitive cell, 29.26 Å³ per atom, 8.36 g/cm³", "Neighbours: Tl has 4 Se at 3.06 to 3.42 Å, 1 Tl at 3.63 Å and 1 Hg at 3.64 Å [TlSe₄, all to one side, with angles of 69 to 158°; 1 more Se at 3.88 Å]. Hg1 has 4 Se (2 at 2.70 and 2 at 2.72 Å) [HgSe₄ tetrahedron, angles 105 to 114°]. Hg2 has 4 Se (2 at 2.49 to 2.50 and 2 at 3.27 to 3.32 Å, the nearest two 167° apart), 1 Hg at 3.49 Å and 1 Tl at 3.64 Å [HgSe₄, with angles of 83 to 167°]. Se1 has 3 Hg (1 at 2.49, 1 at 2.70 and 1 at 3.27 Å, the nearest two 95° apart) and 2 Tl at 3.20 and 3.42 Å. Se2 has 3 Hg (1 at 2.50, 1 at 2.72 and 1 at 3.32 Å, the nearest two 100° apart) and 2 Tl at 3.06 and 3.25 Å.", "Formation energy: −0.340 eV per atom, from hcp Tl (space group P6_3/mmc), solid Hg (space group R-3m) and trigonal Se (space group P3_121).", "Magnetism: no moments survive from a start with parallel spins.", "Band gap (r²SCAN): 1.43 eV, indirect, from a point near k = (0.68, 0.41, −0.23) to Γ. The least direct gap is 1.55 eV, at Γ. Spin–orbit coupling, which is left out, may narrow this gap. In our tests on 202 insulators with thallium, pooled over methods from PBE and r²SCAN to hybrids and G₀W₀, it took 0.15 eV off the gap in the median, and up to 1.0. Here k is in the reciprocal axes of the conventional cell."]}, "run_times": {"this_calculation": ["ABINIT, r²SCAN single point (18 atoms, 15 k-points, spin-polarised, light settings): 20 min on 16 vCPUs (AMD EPYC).", "The learned potential PET-OMat, finite-difference Hessian to precondition DFT's relaxation, 2 runs (18 atoms): 9 s each on 4 vCPUs (Intel Xeon).", "ABINIT, r²SCAN relaxation, 2 runs (18 atoms): 63 min (50 k-points, 3 steps) and 79 min (15 k-points, 4 steps) on 16 vCPUs (AMD EPYC).", "ABINIT, r²SCAN single point with band energies (18 atoms, 24 k-points, bands at 104 k-points): 43 min on 16 vCPUs (AMD EPYC).", "Together these used 55 vCPU-hours."]}}